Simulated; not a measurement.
{"material": "amorphous SiO₂/largely crystalline HfO₂ with an oxide layer of Sm", "family": "dipole layers between amorphous silica and largely crystalline hafnia", "design": {"dopant": "Sm", "codopant": null, "share": 50}, "added_cations_1e14_per_cm2": {"Sm": 7.26}, "method": "Learned potentials made this structure. NEP89 quenched the two films, and PET-MAD relaxed them, and then, with every mass set to 25 u, melted the middle of the stack at 5000 K, held it at 3200 K for 4.5 ps, cooled it to 1400 K in 9 ps and then to 100 K, and relaxed it. r²SCAN in our DFT code at 500 eV (PAW, Γ point, dipole correction) then relaxed it for up to 12 steps, towards 0.12 eV/Å. Atoms tagged 0 stayed where the potentials put them, and those tagged 2 moved as one body. The undoped stacks' and crystalline oxides' values were calculated beforehand in our DFT code, with the same PAW files. A threshold shift is the vacuum step of a blank, which is the same stack with a layer of HfO₂, less this stack's. The learned potential is poor for open 4f shells, so it melted Y in place of Sm, and only the DFT relaxation tells the two apart. There Sm is trivalent, with its 4f electrons held in the core, so their levels are left out of the gap.", "check_against_measurements": "This method missed its check: for six elements, differences between mean shifts were 0.32 V off, where 0.25 was allowed and predicting no change gives 0.44. That supports a large change's direction, and not its size. The other quantities are unchecked. No measured shift was compared for Sm.", "limits": "There is no silicon channel, gate metal or fixed charge, and the layer was put at the interface by hand. The potentials have no explicit long-range electrostatics. PET-MAD's energies favour large dipoles more than r²SCAN's do, so it probably exaggerates differences between layers. The slab's free faces can set its gap. The melt's height is fixed by an assumed volume for each oxide, which the added thickness mostly repeats.", "note": "This is one small glass. Its step scatters from glass to glass by 0.6 to 1.2 V, depending on the layer, so only the mean of many is a prediction. A state's shares are as our DFT code divides it among the atoms, and another division would give other shares.", "caution": "Some of these results are doubtful; see the notes after them.", "zero_of_the_shifts": "The blank only adds HfO₂ to HfO₂, which should shift nothing, yet its vacuum step lies 0.26 ± 0.05 V from that of the stack with no layer, for an unknown cause. So the zero of these shifts is unsure by about that much, and those from the blank were mostly more negative than the measured ones.", "threshold_shift_of_all_cells_V": {"mean": -0.612, "standard_error": 0.08, "cells": 127, "mean_from_the_stack_with_no_layer": -0.344}, "r2SCAN": {"vacuum_step_hafnia_less_silica_eV": -1.152, "slab_gap_eV": 3.717, "highest_filled_state_shares": {"O": 0.92, "Si": 0.0, "Hf": 0.01, "Sm": 0.07}, "lowest_empty_state_shares": {"O": 0.4, "Si": 0.0, "Hf": 0.59, "Sm": 0.01}, "threshold_shift_V": -0.538, "largest_force_left_eV_per_angstrom": 0.076, "dopants": {"Sm": {"effective_coordination_number": 5.34, "oxygen_bond_angstrom": 2.331, "share_of_its_oxygens_on_Si": 0.29, "share_of_its_oxygens_on_Hf": 0.77}}, "Si_O_Si_bridges": 43, "oxygens_on_one_Si": 10, "O_O_bonds": 0}, "structure_from_the_learned_potentials": {"cell_angstrom": [10.5, 10.5, 29.0], "elements": "O O O O O O O O O Si O O Si Si O Si Si Si O O O O O O O Si O O O O O Si O O O O O O O O O O Si Si Si O Si O O O Si O O O Si Si O O Si Si Si O Si O Si Si O O Si O Si Si O Hf O O O O O O O Hf Hf O O O Hf Hf O Hf O O O Hf Hf O Hf O O O Hf O O O O O O Hf O O O O Hf O O Hf O Hf Hf O O O O Hf O Hf O O O O O Hf O Hf Hf O Hf Hf O Hf O Hf O O O O Sm Sm O O Sm O Sm O O Sm O O Sm Sm O O Sm O", "tags": "10010001001010111010110111011000110111100011001000000010111011111011000022212112122111212112221111111212121121222111112212211211122222122122212211111111111111111111", "positions_angstrom": [[2.797, 2.446, 10.165], [7.977, 2.748, 6.777], [0.426, 9.484, 7.359], [4.808, 7.977, 12.817], [2.584, 2.646, 5.649], [4.185, 0.449, 6.11], [9.515, 9.741, 5.172], [1.587, 5.593, 9.769], [2.039, 4.202, 7.676], [7.746, 1.691, 7.972], [9.921, 2.502, 14.107], [6.371, 1.012, 7.515], [2.662, 1.051, 9.364], [0.568, 9.525, 5.733], [9.64, 6.545, 15.321], [5.277, 5.01, 9.63], [1.415, 5.957, 11.338], [9.56, 9.828, 8.147], [6.533, 9.534, 10.096], [1.297, 8.131, 5.235], [8.523, 6.067, 10.1], [4.151, 0.426, 9.571], [8.597, 4.931, 5.535], [7.998, 0.391, 11.598], [7.77, 2.144, 9.58], [3.962, 2.712, 11.306], [0.085, 3.268, 6.147], [8.748, 6.138, 12.859], [7.006, 6.781, 14.857], [8.351, 9.051, 7.391], [9.152, 0.88, 7.977], [5.559, 10.349, 6.768], [9.735, 3.894, 17.711], [8.236, 8.216, 11.61], [2.138, 6.81, 7.411], [1.61, 0.119, 10.194], [9.303, 9.486, 9.707], [8.144, 2.987, 12.135], [0.165, 7.021, 11.404], [9.245, 4.48, 8.119], [2.243, 1.184, 7.802], [7.773, 6.522, 7.486], [9.04, 6.821, 11.45], [4.336, 7.259, 11.462], [9.147, 3.828, 6.611], [1.614, 5.299, 5.352], [8.394, 3.004, 13.78], [8.038, 7.598, 5.15], [1.598, 0.23, 5.4], [6.657, 4.666, 8.746], [1.607, 3.85, 6.157], [4.051, 5.562, 8.669], [10.165, 6.702, 6.515], [6.602, 9.758, 5.628], [8.487, 1.837, 11.037], [1.216, 6.734, 6.076], [1.746, 1.293, 12.54], [5.381, 6.222, 10.75], [5.024, 9.566, 9.555], [2.69, 1.112, 6.232], [8.348, 6.028, 14.45], [2.837, 6.658, 11.738], [8.013, 9.528, 10.741], [4.11, 8.548, 10.435], [0.706, 0.48, 11.544], [8.066, 5.465, 8.667], [4.999, 3.664, 10.474], [10.113, 1.6, 11.028], [8.619, 6.443, 6.114], [5.19, 9.317, 8.0], [2.451, 5.576, 8.424], [8.099, 9.102, 5.779], [5.594, 4.051, 22.033], [4.124, 7.552, 23.42], [2.828, 2.305, 23.795], [4.06, 8.988, 19.446], [5.27, 9.301, 23.846], [6.963, 5.742, 20.221], [4.82, 2.763, 16.477], [8.123, 4.053, 21.843], [7.27, 2.023, 14.47], [6.71, 5.801, 22.324], [1.459, 2.304, 22.32], [2.14, 2.279, 20.051], [7.052, 4.137, 18.0], [4.083, 6.082, 19.67], [1.461, 9.303, 22.318], [3.241, 4.53, 16.139], [0.022, 2.301, 23.847], [3.089, 0.392, 19.743], [9.312, 6.017, 19.144], [2.829, 9.306, 23.793], [2.827, 5.808, 23.794], [4.124, 0.551, 23.423], [8.532, 4.063, 19.451], [2.275, 3.029, 15.105], [2.953, 4.256, 19.759], [4.726, 3.739, 19.07], [9.724, 2.449, 19.864], [4.505, 4.834, 14.584], [5.727, 9.429, 18.347], [2.874, 7.553, 21.836], [1.378, 7.564, 18.185], [5.268, 5.801, 23.846], [0.467, 9.66, 12.399], [8.078, 5.804, 23.8], [1.884, 5.835, 15.76], [5.887, 2.386, 18.098], [0.344, 4.054, 22.034], [6.904, 9.355, 20.137], [0.345, 7.554, 22.033], [0.022, 9.303, 23.846], [9.374, 7.553, 23.426], [8.122, 4.412, 14.52], [4.562, 5.964, 16.953], [5.704, 5.624, 18.514], [2.71, 8.79, 14.364], [0.573, 9.456, 18.11], [4.122, 4.051, 23.424], [8.124, 0.553, 21.841], [2.068, 4.164, 17.955], [8.08, 2.305, 23.801], [8.125, 7.552, 21.842], [1.392, 3.103, 13.382], [1.627, 5.766, 20.261], [6.711, 2.303, 22.326], [1.598, 9.4, 20.13], [7.06, 2.359, 19.971], [9.885, 0.652, 17.695], [2.873, 0.554, 21.837], [5.596, 0.553, 22.034], [9.376, 0.552, 23.424], [0.345, 0.553, 22.03], [1.459, 5.805, 22.32], [2.65, 7.493, 19.726], [5.27, 2.302, 23.85], [6.712, 9.303, 22.323], [3.037, 9.933, 15.926], [5.598, 7.552, 22.033], [9.374, 4.052, 23.427], [8.079, 9.306, 23.799], [8.12, 7.503, 19.717], [2.871, 4.053, 21.839], [0.021, 5.803, 23.848], [9.064, 9.56, 14.878], [4.804, 0.826, 18.898], [3.484, 10.093, 12.74], [8.567, 0.722, 15.823], [9.384, 8.96, 19.121], [1.0, 4.746, 12.308], [4.949, 6.954, 14.903], [3.861, 0.644, 14.61], [8.447, 0.619, 19.601], [4.675, 1.439, 12.049], [3.337, 3.454, 12.596], [0.24, 5.782, 17.182], [2.154, 0.37, 17.939], [6.631, 7.534, 18.28], [0.225, 8.46, 14.294], [4.913, 2.62, 14.244], [4.653, 9.023, 16.633], [1.025, 9.36, 16.178], [0.648, 2.393, 18.223], [7.024, 0.518, 17.64]]}, "structure_after_r2SCAN": {"cell_angstrom": [10.5, 10.5, 29.0], "elements": "O O O O O O O O O Si O O Si Si O Si Si Si O O O O O O O Si O O O O O Si O O O O O O O O O O Si Si Si O Si O O O Si O O O Si Si O O Si Si Si O Si O Si Si O O Si O Si Si O Hf O O O O O O O Hf Hf O O O Hf Hf O Hf O O O Hf Hf O Hf O O O Hf O O O O O O Hf O O O O Hf O O Hf O Hf Hf O O O O Hf O Hf O O O O O Hf O Hf Hf O Hf Hf O Hf O Hf O O O O Sm Sm O O Sm O Sm O O Sm O O Sm Sm O O Sm O", "tags": "10010001001010111010110111011000110111100011001000000010111011111011000022212112122111212112221111111212121121222111112212211211122222122122212211111111111111111111", "positions_angstrom": [[2.838, 2.54, 10.092], [7.977, 2.748, 6.777], [0.426, 9.484, 7.359], [4.865, 8.177, 12.596], [2.584, 2.646, 5.649], [4.185, 0.449, 6.11], [9.515, 9.741, 5.172], [1.588, 5.623, 9.77], [2.039, 4.202, 7.676], [7.746, 1.691, 7.972], [9.919, 2.567, 14.015], [6.371, 1.012, 7.515], [2.71, 1.117, 9.346], [0.568, 9.525, 5.733], [9.703, 6.494, 15.111], [5.294, 5.07, 9.616], [1.419, 6.035, 11.321], [9.56, 9.828, 8.147], [6.492, 9.498, 10.135], [1.297, 8.131, 5.235], [8.554, 6.135, 10.045], [4.188, 0.472, 9.578], [8.597, 4.931, 5.535], [7.956, 0.412, 11.588], [7.734, 2.151, 9.558], [3.948, 2.828, 11.276], [0.085, 3.268, 6.147], [8.701, 6.026, 12.716], [7.085, 6.902, 14.726], [8.351, 9.051, 7.391], [9.152, 0.88, 7.977], [5.559, 10.349, 6.768], [9.795, 4.289, 17.512], [8.253, 8.244, 11.641], [2.138, 6.81, 7.411], [1.675, 0.205, 10.197], [9.273, 9.488, 9.706], [8.165, 3.047, 12.038], [0.172, 7.103, 11.403], [9.245, 4.48, 8.119], [2.243, 1.184, 7.802], [7.773, 6.522, 7.486], [9.047, 6.854, 11.414], [4.325, 7.338, 11.353], [9.147, 3.828, 6.611], [1.614, 5.299, 5.352], [8.397, 3.063, 13.677], [8.038, 7.598, 5.15], [1.598, 0.23, 5.4], [6.657, 4.666, 8.746], [1.607, 3.85, 6.157], [4.051, 5.562, 8.669], [10.165, 6.702, 6.515], [6.602, 9.758, 5.628], [8.461, 1.842, 10.994], [1.216, 6.734, 6.076], [1.682, 1.494, 12.481], [5.408, 6.314, 10.688], [5.007, 9.579, 9.536], [2.69, 1.112, 6.232], [8.354, 6.047, 14.322], [2.848, 6.72, 11.729], [7.986, 9.533, 10.749], [4.005, 8.534, 10.257], [0.738, 0.571, 11.512], [8.066, 5.465, 8.667], [5.019, 3.774, 10.513], [10.073, 1.562, 10.939], [8.619, 6.443, 6.114], [5.19, 9.317, 8.0], [2.451, 5.576, 8.424], [8.099, 9.102, 5.779], [5.738, 4.485, 21.846], [4.269, 7.986, 23.233], [2.973, 2.739, 23.608], [4.228, 9.425, 19.316], [5.415, 9.735, 23.658], [7.068, 6.158, 20.034], [4.865, 3.124, 16.349], [8.268, 4.487, 21.656], [7.324, 2.014, 14.315], [6.855, 6.235, 22.136], [1.604, 2.738, 22.133], [2.318, 2.707, 19.805], [7.175, 4.542, 17.786], [4.254, 6.493, 19.508], [1.606, 9.737, 22.131], [3.24, 4.976, 15.913], [0.166, 2.735, 23.66], [3.25, 0.82, 19.564], [9.448, 6.385, 19.058], [2.974, 9.74, 23.605], [2.972, 6.241, 23.607], [4.268, 0.985, 23.236], [8.67, 4.439, 19.276], [2.016, 3.417, 15.239], [3.106, 4.689, 19.575], [4.872, 4.138, 18.895], [9.932, 2.889, 19.647], [4.485, 5.154, 14.381], [5.883, 9.848, 18.2], [3.018, 7.987, 21.648], [1.663, 8.0, 17.969], [5.413, 6.235, 23.658], [0.729, 9.72, 12.364], [8.223, 6.238, 23.612], [1.988, 6.389, 15.468], [6.035, 2.793, 17.908], [0.488, 4.488, 21.846], [7.071, 9.732, 19.968], [0.489, 7.988, 21.845], [0.167, 9.737, 23.658], [9.519, 7.987, 23.238], [8.008, 4.434, 14.436], [4.604, 6.289, 16.807], [5.841, 6.013, 18.309], [3.003, 8.963, 14.369], [0.756, 9.816, 17.95], [4.267, 4.484, 23.236], [8.269, 0.987, 21.654], [2.185, 4.726, 17.784], [8.225, 2.739, 23.613], [8.27, 7.986, 21.654], [1.393, 3.258, 13.398], [1.781, 6.213, 20.078], [6.856, 2.737, 22.138], [1.734, 9.83, 19.943], [7.222, 2.81, 19.776], [10.075, 0.973, 17.502], [3.018, 0.987, 21.65], [5.74, 0.987, 21.846], [9.521, 0.986, 23.237], [0.49, 0.987, 21.842], [1.604, 6.238, 22.132], [2.852, 7.908, 19.558], [5.415, 2.736, 23.663], [6.856, 9.736, 22.136], [3.154, 10.281, 15.831], [5.742, 7.986, 21.845], [9.518, 4.486, 23.24], [8.224, 9.739, 23.611], [8.227, 7.89, 19.538], [3.016, 4.487, 21.652], [0.166, 6.237, 23.661], [9.215, 9.385, 14.758], [4.99, 1.252, 18.784], [3.445, 10.239, 12.574], [8.806, 0.712, 15.572], [9.544, 9.248, 18.847], [0.964, 4.85, 12.303], [4.994, 7.379, 14.786], [3.757, 1.026, 14.483], [8.646, 1.012, 19.395], [4.708, 1.582, 11.972], [3.293, 3.568, 12.56], [0.322, 6.196, 17.096], [2.372, 0.716, 17.734], [6.762, 7.928, 18.08], [0.533, 8.343, 14.226], [5.098, 2.902, 14.134], [4.839, 9.451, 16.501], [1.134, 9.752, 15.983], [0.86, 2.806, 17.853], [7.168, 0.884, 17.475]]}, "notes_on_the_results": {"known_limit": "Where our DFT code holds a lanthanide's 4f shell in the core, it uses pslibrary's PAW files with an added f projector. That projector was set by agreement with VASP, so a repeat in VASP isn't wholly independent. "}, "run_times": ["melt and quench of 2 cells with the learned potential PET-MAD, 64 runs (164 atoms): 2,172 to 5,386 s each on 4 vCPUs (AMD EPYC, Intel Xeon).", "r²SCAN relaxation in our DFT code, 128 runs (164 atoms): 154 to 1,190 s each on 16 vCPUs (AMD EPYC, Intel Xeon).", "HSE06 single point in our DFT code, 4 runs (164 atoms): 457 to 624 s each on 16 vCPUs (AMD EPYC)."]}